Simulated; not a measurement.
{"material": "Rh₂P on ZnS(110)", "family": "metallic compounds on III–V and II–VI semiconductors", "design": {"semiconductor": "ZnS", "face": "(110)", "contact": "Rh2P"}, "name": "Rh₂P on ZnS(110)", "semiconductor": "ZnS", "semiconductor_face": "(110)", "contact": "Rh2P", "contact_structure": "relaxed from COD 1539071", "contact_space_group": "Fm-3m", "spin": "none, so any magnetic order is left out", "terminating_element": null, "segregated_element": null, "method": "Periodic cells of alternating semiconductor and contact, each with two interfaces and its own orientation of the contact, which takes the strain. The learned potential PET-MAD chose each cell's endings and arrangement. Our DFT code then relaxed all but the semiconductor's middle in r²SCAN (PAW, 480 eV). A barrier joins r²SCAN's Fermi level to the bulk's HSE06 band edges through the electrostatic potential in that middle, with spin–orbit coupling in the valence edge. It and the interface energy are means of the cell's two interfaces. The interface energy is against the bulk semiconductor and the strained contact, whose strain energy is the learned potential's, at the chemical potentials given, which are in the middle of any range that is left free, and against the pure element for any added atoms. That with no reservoir has each cell at the potentials that favour it least, of those that the two crystals allow. A relaxation has settled once its forces are under 0.12 eV/Å and the next step promises under 0.03 eV, or once they are under 0.35 eV/Å and two steps have gained under 0.03 eV.", "check_against_measurements": {"summary": "This method failed its comparison with measurements on such contacts. Against 47 published barriers of cleanly laid contacts on III–V crystals, nearly all pure metals and two on an antimony-covered face, it was 0.30 eV off (root mean square), and 0.19 eV too low on average. The difference between two contacts on one crystal was 0.22 eV off, which is worse than the 0.17 eV of predicting none, though the difference between two semiconductors under one metal did beat that. These compounds, the ordered alloys and interface energies are unchecked. So these values are this method's, and aren't known to be a real contact's.", "properties": {}}, "notes": ["with one cell, the barrier is that of the arrangement found, and another search could give a different one", "every interface is clean and at 0 K; the search lets the outer 3 to 4 Å of each crystal mix, which for a reactive metal can take up most or all of the contact, as that may be only 11 Å thick", "the search is short and can miss the lowest arrangement, and the barriers have no image lowering or band bending", "the k-mesh is shifted to leave out the zone's centre, so states at a band's very edge aren't sampled; a negative barrier means that the Fermi level lies in the band, and its size is rough", "VASP supplied the band edges' small steps from the k-mesh to the true extrema, and the spin–orbit shift", "the comparison with measurements above has no II–VI crystal; in a separate one, electron barriers on ZnS, ZnTe and CdTe were nearly 0.4 eV too low"], "electron_barrier_eV": 1.26, "hole_barrier_eV": 2.1, "hse06_band_gap_eV": 3.36, "interface_energy_J_per_m2": 1.28, "interface_energy_with_no_reservoir_J_per_m2": 1.28, "values_are": "means over the cells", "cells_without_a_result": 0, "barrier_standard_error_eV": 0.14, "barrier_standard_error_is": "from the 0.14 eV by which such a contact's cells usually scatter", "chemical_potentials_against_the_elements_eV": {"Zn": -0.98, "S": -0.98, "Rh": -0.63, "P": -1.27}, "cells": [{"contact_face": "(110)", "contact_strains_percent": [-2.2, -2.2], "area_angstrom2": 41.1, "formula": "P14Rh28S26Zn26", "electron_barrier_eV": 1.26, "hole_barrier_eV": 2.1, "interface_energy_J_per_m2": 1.28, "k_mesh": [4, 4, 1], "largest_force_eV_per_angstrom": 0.056, "relaxation_settled": true, "thickest_mixed_layer_angstrom": 0.0, "contact_atoms": 42, "contact_atoms_over_3.6_angstrom_from_the_semiconductors": 30, "structure_from_the_learned_potential": {"lattice_angstrom": [[3.81, 5.388, 0.0], [-3.81, 5.388, 0.0], [3.8, -0.024, 38.914]], "species": ["Rh", "Rh", "Rh", "Rh", "P", "P", "P", "P", "Rh", "Rh", "Rh", "Rh", "Zn", "Zn", "S", "S", "S", "S", "Zn", "Zn", "Zn", "Zn", "S", "S", "S", "S", "Zn", "Zn", "S", "S", "Zn", "Zn", "S", "S", "Zn", "Zn", "S", "S", "Zn", "Zn", "S", "S", "Zn", "Zn", "S", "S", "Zn", "Zn", "S", "S", "Zn", "Zn", "S", "S", "Zn", "Zn", "Zn", "Zn", "S", "S", "S", "S", "Zn", "Zn", "Rh", "Rh", "Rh", "Rh", "P", "P", "P", "P", "Rh", "Rh", "Rh", "Rh", "P", "P", "Rh", "Rh", "Rh", "Rh", "P", "P", "Rh", "Rh", "Rh", "Rh", "P", "P", "Rh", "Rh", "Rh", "Rh"], "cartesian_positions_angstrom": [[1.911, 5.277, -15.515], [-1.898, 5.277, -15.515], [-1.899, 7.962, -15.481], [1.91, 7.962, -15.481], [0.006, 9.314, -15.459], [0.006, 3.926, -15.459], [1.911, 6.593, -13.585], [-1.899, 6.593, -13.585], [0.006, 5.265, -13.474], [0.006, 10.654, -13.474], [0.006, 7.973, -13.437], [0.006, 2.585, -13.437], [1.912, 8.099, -11.448], [-1.898, 8.1, -11.448], [0.005, 4.11, -11.43], [0.006, 9.498, -11.43], [1.906, 6.752, -9.568], [-1.904, 6.753, -9.568], [0.0, 5.432, -9.481], [0.001, 10.821, -9.481], [1.906, 8.083, -7.63], [-1.904, 8.083, -7.63], [0.001, 4.043, -7.628], [0.001, 9.431, -7.628], [-1.904, 6.736, -5.727], [1.905, 6.736, -5.727], [-3.809, 5.386, -5.706], [0.001, 5.386, -5.706], [0.0, 9.429, -3.81], [0.0, 4.041, -3.81], [1.905, 2.694, -3.81], [1.905, 8.082, -3.81], [-1.905, 6.735, -1.905], [1.905, 6.735, -1.905], [0.0, 0.0, -1.905], [0.0, 5.388, -1.905], [0.0, 9.429, 0.0], [0.0, 4.041, 0.0], [-1.905, 8.082, 0.0], [-1.905, 2.694, 0.0], [-1.905, 6.735, 1.905], [1.905, 6.735, 1.905], [-3.81, 5.388, 1.905], [0.0, 5.388, 1.905], [0.0, 9.429, 3.81], [0.0, 4.041, 3.81], [1.905, 2.694, 3.81], [-1.905, 2.694, 3.81], [-1.905, 6.732, 5.724], [1.904, 6.732, 5.724], [-3.81, 5.383, 5.709], [-0.0, 5.383, 5.709], [-0.001, 4.035, 7.625], [-0.0, 9.423, 7.625], [-1.906, 8.075, 7.63], [1.904, 8.075, 7.63], [-0.001, 10.808, 9.483], [-0.001, 5.42, 9.483], [-1.906, 6.74, 9.563], [1.904, 6.74, 9.563], [-0.0, 4.09, 11.429], [-0.0, 9.478, 11.429], [-1.903, 8.08, 11.447], [1.907, 8.08, 11.447], [0.001, 7.956, 13.431], [0.001, 2.568, 13.431], [-0.001, 5.252, 13.467], [-0.001, 10.64, 13.467], [1.905, 6.577, 13.575], [-1.905, 6.577, 13.575], [-0.002, 9.295, 15.449], [-0.002, 3.907, 15.449], [-1.907, 7.943, 15.473], [1.903, 7.943, 15.473], [1.904, 5.257, 15.507], [-1.906, 5.257, 15.507], [1.903, 6.604, 17.478], [-1.907, 6.604, 17.478], [-0.002, 5.245, 17.472], [-0.002, 10.633, 17.472], [-0.002, 7.957, 17.459], [-0.002, 2.569, 17.459], [-0.003, 3.909, 19.452], [-0.003, 9.297, 19.452], [1.902, 7.943, 19.453], [-1.908, 7.943, 19.453], [-1.908, 5.262, 19.453], [1.902, 5.262, 19.453], [1.902, 6.601, 21.426], [-1.908, 6.601, 21.426], [-0.004, 5.243, 21.434], [-0.004, 10.631, 21.434], [-0.003, 7.955, 21.446], [-0.003, 2.567, 21.446]]}, "structure_relaxed_in_r2scan": {"lattice_angstrom": [[3.81, 5.388, 0.0], [-3.81, 5.388, 0.0], [3.802, -0.02, 38.951]], "species": ["Rh", "Rh", "Rh", "Rh", "P", "P", "P", "P", "Rh", "Rh", "Rh", "Rh", "Zn", "Zn", "S", "S", "S", "S", "Zn", "Zn", "Zn", "Zn", "S", "S", "S", "S", "Zn", "Zn", "S", "S", "Zn", "Zn", "S", "S", "Zn", "Zn", "S", "S", "Zn", "Zn", "S", "S", "Zn", "Zn", "S", "S", "Zn", "Zn", "S", "S", "Zn", "Zn", "S", "S", "Zn", "Zn", "Zn", "Zn", "S", "S", "S", "S", "Zn", "Zn", "Rh", "Rh", "Rh", "Rh", "P", "P", "P", "P", "Rh", "Rh", "Rh", "Rh", "P", "P", "Rh", "Rh", "Rh", "Rh", "P", "P", "Rh", "Rh", "Rh", "Rh", "P", "P", "Rh", "Rh", "Rh", "Rh"], "cartesian_positions_angstrom": [[1.91, 5.274, -15.523], [-1.9, 5.274, -15.523], [-1.9, 7.956, -15.471], [1.91, 7.956, -15.471], [0.005, 9.301, -15.453], [0.005, 3.913, -15.453], [1.91, 6.573, -13.581], [-1.9, 6.573, -13.581], [0.004, 5.237, -13.481], [0.004, 10.625, -13.481], [0.005, 7.941, -13.441], [0.005, 2.553, -13.441], [1.909, 8.11, -11.451], [-1.901, 8.11, -11.451], [0.003, 4.1, -11.401], [0.003, 9.488, -11.401], [1.907, 6.76, -9.536], [-1.903, 6.76, -9.536], [0.002, 5.435, -9.486], [0.002, 10.823, -9.486], [1.906, 8.095, -7.628], [-1.904, 8.095, -7.628], [0.001, 4.052, -7.614], [0.001, 9.44, -7.614], [-1.904, 6.744, -5.719], [1.906, 6.744, -5.719], [-3.809, 5.394, -5.711], [0.001, 5.394, -5.711], [0.0, 9.429, -3.81], [0.0, 4.041, -3.81], [1.905, 2.694, -3.81], [1.905, 8.082, -3.81], [-1.905, 6.735, -1.905], [1.905, 6.735, -1.905], [0.0, 0.0, -1.905], [0.0, 5.388, -1.905], [0.0, 9.429, 0.0], [0.0, 4.041, 0.0], [-1.905, 8.082, 0.0], [-1.905, 2.694, 0.0], [-1.905, 6.735, 1.905], [1.905, 6.735, 1.905], [-3.81, 5.388, 1.905], [0.0, 5.388, 1.905], [0.0, 9.429, 3.81], [0.0, 4.041, 3.81], [1.905, 2.694, 3.81], [-1.905, 2.694, 3.81], [-1.906, 6.741, 5.717], [1.904, 6.741, 5.717], [-3.81, 5.391, 5.711], [-0.001, 5.391, 5.711], [-0.001, 4.045, 7.611], [-0.001, 9.433, 7.611], [-1.906, 8.088, 7.628], [1.904, 8.088, 7.628], [-0.002, 10.813, 9.484], [-0.002, 5.425, 9.484], [-1.907, 6.748, 9.532], [1.903, 6.748, 9.532], [-0.002, 4.086, 11.395], [-0.002, 9.474, 11.395], [-1.906, 8.096, 11.447], [1.904, 8.096, 11.447], [-0.003, 7.926, 13.434], [-0.003, 2.538, 13.434], [-0.004, 5.222, 13.473], [-0.004, 10.61, 13.473], [1.902, 6.557, 13.572], [-1.908, 6.557, 13.572], [-0.003, 9.284, 15.444], [-0.003, 3.896, 15.444], [-1.908, 7.939, 15.462], [1.902, 7.939, 15.462], [1.902, 5.257, 15.513], [-1.908, 5.257, 15.513], [1.902, 6.608, 17.479], [-1.908, 6.608, 17.479], [-0.003, 5.244, 17.482], [-0.003, 10.632, 17.482], [-0.003, 7.96, 17.462], [-0.003, 2.572, 17.462], [-0.004, 3.906, 19.469], [-0.004, 9.294, 19.469], [1.901, 7.941, 19.47], [-1.908, 7.941, 19.47], [-1.908, 5.27, 19.469], [1.901, 5.27, 19.469], [1.901, 6.606, 21.46], [-1.908, 6.606, 21.46], [-0.004, 5.243, 21.457], [-0.004, 10.631, 21.457], [-0.004, 7.959, 21.478], [-0.004, 2.571, 21.478]]}}], "notes_on_the_results": {"notes": ["the calculated gap is 0.2 to 0.4 eV narrower than the measured one"]}, "run_times": ["structure search with the learned potential PET-MAD, 3 runs (94 to 142 atoms): 525 to 737 s each on 16 vCPUs (AMD EPYC).", "r²SCAN relaxation in our DFT code (94 atoms): 59 s on 16 vCPUs (Intel Xeon).", "r²SCAN single point in our DFT code (94 atoms): 241 s on 16 vCPUs (AMD EPYC)."]}